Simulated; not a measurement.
{"formula": "EuMg2OsH8", "space_group": "P-3m1", "property": "relaxed structure and formation energy", "method": {"name": "r²SCAN", "program": "dft", "known_error": "On compounds other than oxides and halides in our tests, it missed measured formation enthalpies by 0.06 eV per atom and volumes by 1.6% on average. Its competing phases and elements may have used any of our builds. Put on one zero, their energies agreed within 0.13 meV per atom in nine of ten, but about one magnetic run in fifty ended in another state."}, "notes": ["A learned potential took the relaxation's first steps, and DFT finished it. No distortion of lower symmetry was looked for, except any that an order of spins or orbitals brings, so the crystal may be unstable against one.", "The values with spin–orbit coupling rest on a further run, with no atom moved and the spins started along c. All the others leave it out.", "The hull is built from a list of measured and predicted phases of these elements, in the same method. Most of those were relaxed by a learned potential and then loosely by DFT, which in a few left the potential's cell as it was.", "In our tests the cohesive energies of 22 transition metals missed by 0.4 eV per atom on average, and a compound carries its elements' errors in proportion.", "The formation energy leaves out zero-point energy, which matters with so much hydrogen.", "A label such as H1 counts that element's sites, in the structure's order.", "r²SCAN can make the volume of a compound of divalent Eu 5% too small.", "With spin–orbit coupling a gap in r²SCAN is usually too narrow, so it needn't be nearer the real one than the gap without.", "r²SCAN can choose the wrong magnetic order, or give one to a crystal that really has none."], "values": {"formation_energy_eV_per_atom": -0.482, "energy_above_hull_meV_per_atom": 0, "cohesive_energy_eV_per_atom": 3.18, "band_gap_eV": 0.35, "gap_is_direct": false, "least_direct_gap_eV": 0.57, "density_g_per_cm3": 5.47, "volume_Å3_per_atom": 10.09, "magnetic_order": "ferromagnetic", "kind_of_order_is_decided_in_this_method": true, "net_moment_μB_per_formula_unit": 7.0, "formation_energy_with_spin_orbit_eV_per_atom": -0.477, "band_gap_with_spin_orbit_eV": 0.19, "dimensions_of_bonding": 3, "is_polar": false, "nearest_neighbours_Å": {"Os–H": 1.69, "Mg–H": 1.92, "Eu–H": 2.62}, "neighbours": {"Eu": "12 H (6 at 2.62 and 6 at 2.71 Å) [EuH₁₂ icosahedron]", "Mg": "10 H (1 at 1.92 and 9 at 2.31 Å)", "Os": "6 H at 1.69 Å [OsH₆ octahedron, angles 86 to 94°]", "H1": "1 Mg at 1.92 Å and 3 Eu at 2.71 Å", "H2": "1 Os at 1.69 Å, 3 Mg at 2.31 Å and 1 Eu at 2.62 Å"}, "shortest_distances_of_other_pairs_Å": {"Mg–Os": 2.8, "Mg–Mg": 3.17, "Eu–Os": 3.29, "Eu–Mg": 3.6}, "lowest_mixture_of_other_formulas": [{"formula": "Mg2OsH6", "space_group": "Fm-3m", "share_of_atoms": 0.562, "formation_energy_eV_per_atom": -0.402, "structure_is_from": "the Materials Project"}, {"formula": "EuMgH4", "space_group": "Cmc2_1", "share_of_atoms": 0.25, "formation_energy_eV_per_atom": -0.488, "structure_is_from": "the Materials Project"}, {"formula": "Eu2OsH6", "space_group": "Fm-3m", "share_of_atoms": 0.188, "formation_energy_eV_per_atom": -0.669, "structure_is_by_analogy": true}], "energy_above_that_mixture_meV_per_atom": -8}, "structure": {"cell": {"a": 4.608, "c": 6.58}, "sites": [["Eu", "1a", 0, 0, 0], ["Mg", "2d", "1/3", "2/3", 0.3689], ["Os", "1b", 0, 0, 0.5], ["H", "2d", "1/3", "2/3", 0.0779], ["H", "6i", 0.1678, 0.8322, 0.6574]], "relaxed_in": "r²SCAN", "before_relaxation": {"source": "a calculated one from the Alexandria database", "space_group": "P-3m1", "cell": {"a": 4.595, "c": 6.533}, "sites": [["Eu", "1a", 0, 0, 0], ["Mg", "2d", "1/3", "2/3", 0.3659], ["Os", "1b", 0, 0, 0.5], ["H", "2d", "1/3", "2/3", 0.0713], ["H", "6i", 0.169, 0.831, 0.6608]]}}, "notes_on_the_results": {"notes": ["Through its 12 H, Eu shares faces with 6 Mg and 2 Os, edges with 6 Eu, and corners with 6 Mg. Through its 10 H, Mg shares faces with 3 Eu, 3 Mg and 3 Os, and corners with 3 Eu and 6 Mg. Through its 6 H, Os shares faces with 2 Eu and 6 Mg.", "The formation energy is relative to distorted bcc Eu (antiferromagnetic in r²SCAN), hcp Mg, hcp Os and H₂ molecules.", "Another structure of this formula, one built by analogy with a form of BaMg₂OsH₈, in space group P4_2/mmc, lies 13 meV per atom above the crystal.", "The band gap is indirect, from A to M. Both edges of the gap belong to the majority spin. The least direct gap within one spin lies at M. r²SCAN puts europium's filled 4f states too high, so the real gap may be much wider than r²SCAN's."]}, "run_times": {"relaxation_and_ground_state": ["The learned potential PET-OMat, first guess at the structure, which DFT may not use (12 atoms): 7 s on 4 vCPUs (AMD EPYC).", "r²SCAN single point, 4 runs (12 atoms, spin-polarised): from 10 s (100 k-points) to 16 s (384 k-points) on 4 vCPUs (Intel Xeon), summing to 52 s.", "r²SCAN single point, 5 runs (spin-polarised): from 8 s (24 atoms, 144 k-points, light settings) to 15 s (48 atoms, 72 k-points, light settings) on 16 vCPUs, summing to 53 s.", "r²SCAN relaxation (12 atoms, 240 k-points, spin-polarised, 6 steps): 10 s on 16 vCPUs (Intel Xeon).", "r²SCAN single point with band energies, 3 runs (12 atoms, 384 k-points, spin-polarised): from 4 s (bands at 22 k-points) to 8 s (bands at 141 k-points) on 16 vCPUs, summing to 18 s.", "r²SCAN single point with band energies (12 atoms, 144 k-points, bands at 12 k-points, spin-polarised): 15 s on 4 vCPUs (Intel Xeon).", "r²SCAN+SOC single point with band energies, 2 runs (12 atoms, 144 k-points): 6 s (bands at 12 k-points) and 6 s (with a search for the band edges over many further k-points) on 16 vCPUs (AMD EPYC).", "Together these used 30 vCPU-minutes."]}}